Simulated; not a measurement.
{"fragment": "MoO(CH3)F3", "formula": "MoCH3OF3", "face": "Mo(110)", "about": "Part of a network of reactions for the thermal atomic layer deposition of Mo on itself. The slab was cut from the crystal at rev-vdW-DF2's lattice (a = 3.149 Å), and is 6.7 Å thick, with its lowest 50% of atoms held. In rev-vdW-DF2's tests of this slab with Cl, CO and an adatom, a finer k-mesh than the energies' moved an energy of adsorption by up to 0.03 eV (1.5%), a wider cell (where the site was the same) by 0.02 eV (0.8%), and more held layers by 0.02 eV (0.9%), where the percentages are of those energies' mean size. ", "method": "Plane-wave PAW DFT. rev-vdW-DF2 made the structures and vibrations, from starts that learned potentials proposed, and r²SCAN+rVV10, optB88-vdW and RPBE are single points on those structures. optB88-vdW is close kin to rev-vdW-DF2, so their agreement shows little, and RPBE has no dispersion, so it binds large fragments too weakly. A star marks what is adsorbed. Each fragment is alone in its cell on a clean face, where a film that grows is crowded and rough. Energies are electronic, with no zero-point energy unless they say so. The slab is Mo64, with its lowest 32 atoms held, in a cell of 1.12 nm² by 25 Å, with a dipole correction. Its k-mesh is 2×2 shifted for structures and 3×3 for energies, which are extrapolated from a Gaussian smearing of 0.2 eV. Each energy had a search for lower electronic states. rev-vdW-DF2's also tested for a magnet, and the other methods have spin only where it found one. Free molecules and solids were relaxed in rev-vdW-DF2 too, in cells and meshes of their own, and each method has one cutoff for them and the slab. Atoms count as bonded within 1.22 times the sum of their covalent radii plus 0.1 Å, and hollows of different stacking aren't told apart. Wavenumbers are with the slab held still, so by the reduced mass the stretch of a bond to one of its atoms is too low, by up to about half where that atom is much the lighter.", "search": "The learned potential PET-MAD relaxed 112 starts, which were made by docking it at random sites. It then tried 96 changes to the lowest. Another learned potential relaxed 144 more starts. DFT relaxed 5 of the proposed structures.", "known_errors": ["Against 9 binding energies of H, O and small molecules on Ru, Rh and Ir, derived from measurements, the mean absolute error was 0.33 eV (29% of the mean size) in rev-vdW-DF2, 0.49 (43%) in r²SCAN+rVV10, 0.33 (29%) in optB88-vdW and 0.29 (25%) in RPBE. In rev-vdW-DF2, all of them were too strong. RPBE's error is mostly that of NH₃ and two alkanes, which it binds too weakly or not at all. In rev-vdW-DF2, 7 differences between them of over 0.2 eV (0.61 on average) were 25% off, and 100% had the right sign. So rev-vdW-DF2 missed our pass mark (0.2 eV and 25%, with differences under 50% off and 85% right in sign). Trends between faces are barely tested. No measured case had a halogen, a precursor or a large ligand, or was on Mo or a compound.", "In all 26 whole reactions that were checked against tabulated enthalpies (of metal halides, carbonyls and RuO₄), all four methods put the way from the gaseous precursor to the film too far uphill, by a mean 1.6 to 1.9 eV a molecule (47% to 57% of the mean size). Their spread doesn't show this error, and how it's shared among the steps is unknown.", "A random 75 early fragments were searched again, about three times as hard and from another seed. In rev-vdW-DF2 that found a state over 0.1 eV lower (3% of a mean formation energy) in 6 of them, by at most 0.8 eV. The larger ones among them had had about 50 to 65 starts on PET-MAD, where later ones have 112."], "first_starts_that_became_something_else_on_PET-MAD": {"MoO(CH3)F2* + F*": 31, "MoO(CH3)F* + 2 F*": 22, "Mo(CH3)F3* + O*": 8, "Mo(CH3)F2* + F* + O*": 5, "others": 10}, "formation_energy_eV": {"reaction": "Mo(solid) + CH4(g) + 3 HF(g) + H2O(g) → MoO(CH3)F3* + 3 H2(g)", "rev-vdW-DF2": -3.68, "r²SCAN+rVV10": -4.16, "optB88-vdW": -4.08, "RPBE": -1.94, "range": "2.22 eV, 64% of their mean size (0.48 eV without RPBE)", "signs": "agree"}, "in_rev-vdW-DF2": {"bonded": "Mo to 4 Mo; C to 1 Mo; H to 1 Mo; F to 1 Mo (×2); O to 3 Mo", "bonds_to_the_slab_Å": {"Mo1–Mo(s)": [2.59, 2.82, 2.83, 3.09], "C2–Mo(s)": [2.49], "H4–Mo(s)": [2.05], "F7–Mo(s)": [2.09], "F8–Mo(s)": [2.13], "O9–Mo(s)": [2.06, 2.07, 2.2]}, "own_bonds_Å": {"Mo1–C2": 2.17, "C2–H3": 1.1, "C2–H4": 1.16, "C2–H5": 1.1, "Mo1–F6": 1.89, "Mo1–F7": 2.15, "Mo1–F8": 2.02, "Mo1–O9": 2.12}, "bader_charge_e": -1.85, "bader_charges_e": {"Mo1": 1.57, "C2": -0.39, "H3": 0.04, "H4": -0.06, "H5": 0.05, "F6": -0.61, "F7": -0.69, "F8": -0.68, "O9": -1.08}, "work_function_eV": {"clean": 4.84, "with_it": 5.0}, "d_band_centre_of_the_bonded_atoms_when_clean_eV": -0.21, "largest_move_of_a_slab_atom_Å": 0.23, "wavenumbers_cm-1": "70 92 110 145 187 194 211 244 253 287 307 322 352 398 438 451 472 502 597 650 771 1261 1271 1410 2333 2930 3039", "poses_and_their_eV_above_it_on_the_structures_mesh": [["Mo to 4 Mo; C to 1 Mo; H to 1 Mo; F to 1 Mo (×2); O to 3 Mo", 0.0], ["Mo to 4 Mo; F to 1 Mo (×3); O to 3 Mo", 0.1], ["Mo to 3 Mo; C to 1 Mo; H to 1 Mo; F to 2 Mo; F to 1 Mo; O to 3 Mo", 0.27]], "structure_Å": "Mo1 0.00 0.00 2.15; C2 1.98 -0.69 2.70; H3 2.58 0.11 3.16; H4 2.73 -1.29 2.05; H5 1.70 -1.47 3.44; F6 -1.17 -0.90 3.34; F7 -1.55 1.48 2.27; F8 1.01 1.75 2.20; O9 0.20 -1.95 1.33; Mo(s) -1.00 -0.97 -0.04; Mo(s) -1.80 1.58 0.20; Mo(s) 1.83 -0.97 0.23; Mo(s) 0.97 1.66 0.07; Mo(s) 0.07 -3.57 0.08"}, "doubts": ["Some of these results are doubtful; see the notes after them."], "notes_on_the_results": {"doubts": ["In DFT 1 of its 5 starts didn't stay whole, and the lowest of those became MoO(CH3)F2* + F*, so this minimum may be a high and short-lived one, whose energy is no guide to how strongly the face binds it."]}, "run_times": ["a search for a fragment's poses with the learned potential PET-MAD (73 atoms): 654 s on 16 vCPUs (AMD EPYC).", "relaxations with a learned potential, and not DFT (73 atoms): 32 s on one shared H100.", "rev-vdW-DF2 relaxation of a slab, 6 runs (64 to 73 atoms): 29 to 321 s each on 16 vCPUs (AMD EPYC, Intel Xeon).", "rev-vdW-DF2 single point on a slab, with a search for lower electronic states, 4 runs (64 to 73 atoms): 20 to 1,259 s each on 16 vCPUs (AMD EPYC, Intel Xeon).", "r²SCAN+rVV10 single point on a slab, with a search for lower electronic states, 2 runs (64 to 73 atoms): 166 to 586 s each on 16 vCPUs (AMD EPYC, Intel Xeon).", "optB88-vdW single point on a slab, with a search for lower electronic states, 2 runs (64 to 73 atoms): 41 to 134 s each on 16 vCPUs (AMD EPYC, Intel Xeon).", "RPBE single point on a slab, with a search for lower electronic states, 2 runs (64 to 73 atoms): 45 to 80 s each on 16 vCPUs (AMD EPYC, Intel Xeon).", "rev-vdW-DF2 force constants of an adsorbate by finite differences in the DFT code, 2 runs (73 atoms): 463 to 568 s each on 16 vCPUs (AMD EPYC)."]}